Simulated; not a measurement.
{"fragment": "cyclo[CCCH2CH2CCHCH2CH]", "formula": "C8H8", "face": "Ru(0001)", "about": "Part of a network of reactions for the thermal atomic layer deposition of Ru on itself. The slab was cut from the crystal at rev-vdW-DF2's lattice (a = 2.711, c = 4.276 Å), and is 6.4 Å thick, with its lowest 50% of atoms held. In rev-vdW-DF2's tests of this slab with Cl, CO and an adatom, a finer k-mesh than the energies' moved an energy of adsorption by up to 0.01 eV (0.5%), a wider cell (where the site was the same) by 0.01 eV (0.6%), and more held layers by 0.07 eV (3.3%), where the percentages are of those energies' mean size.", "method": "Plane-wave PAW DFT. rev-vdW-DF2 made the structures and vibrations, from starts that learned potentials proposed, and r²SCAN+rVV10, optB88-vdW and RPBE are single points on those structures. optB88-vdW is close kin to rev-vdW-DF2, so their agreement shows little, and RPBE has no dispersion, so it binds large fragments too weakly. A star marks what is adsorbed. Each fragment is alone in its cell on a clean face, where a film that grows is crowded and rough. Energies are electronic, with no zero-point energy unless they say so. The slab is Ru64, with its lowest 32 atoms held, in a cell of 1.02 nm² by 22.5 Å, with a dipole correction. Its k-mesh is 2×2 shifted for structures and 3×3 shifted for energies, which are extrapolated from a Gaussian smearing of 0.2 eV. Each energy had a search for lower electronic states. rev-vdW-DF2's also tested for a magnet, and the other methods have spin only where it found one. Free molecules and solids were relaxed in rev-vdW-DF2 too, in cells and meshes of their own, and each method has one cutoff for them and the slab. Atoms count as bonded within 1.22 times the sum of their covalent radii plus 0.1 Å, and hollows of different stacking aren't told apart. Wavenumbers are with the slab held still, so by the reduced mass the stretch of a bond to one of its atoms is too low, by up to about half where that atom is much the lighter.", "search": "The learned potential PET-MAD relaxed 112 starts, which were made by docking it at random sites. It then tried 96 changes to the lowest. Another learned potential relaxed 144 more starts. DFT relaxed 2 of the proposed structures.", "known_errors": ["Against 9 binding energies of H, O and small molecules on Ru, Rh and Ir, derived from measurements, the mean absolute error was 0.33 eV (29% of the mean size) in rev-vdW-DF2, 0.49 (43%) in r²SCAN+rVV10, 0.33 (29%) in optB88-vdW and 0.29 (25%) in RPBE. In rev-vdW-DF2, all of them were too strong. RPBE's error is mostly that of NH₃ and two alkanes, which it binds too weakly or not at all. In rev-vdW-DF2, 7 differences between them of over 0.2 eV (0.61 on average) were 25% off, and 100% had the right sign. So rev-vdW-DF2 missed our pass mark (0.2 eV and 25%, with differences under 50% off and 85% right in sign). Trends between faces are barely tested. No measured case had a halogen, a precursor or a large ligand, or was on Mo or a compound.", "A random 75 early fragments were searched again, about three times as hard and from another seed. In rev-vdW-DF2 that found a state over 0.1 eV lower (3% of a mean formation energy) in 6 of them, by at most 0.8 eV. The larger ones among them had had about 50 to 65 starts on PET-MAD, where later ones have 112."], "first_starts_that_became_something_else_on_PET-MAD": {"[C]1[CH2][CH2][C]2[CH][CH2][CH][C]12*": 4, "[C]1[CH][CH2][CH][C]2[CH2][CH2][C]12*": 3, "cyclo[CCCH2CH2CCCH2CH]* + H*": 3, "cyclo[C(CH2CH2C)CCHCH2CH]*": 1}, "formation_energy_eV": {"reaction": "8 CH4(g) → cyclo[CCCH2CH2CCHCH2CH]* + 12 H2(g)", "rev-vdW-DF2": 6.83, "r²SCAN+rVV10": 7.7, "optB88-vdW": 7.07, "RPBE": 9.96, "range": "3.13 eV, 40% of their mean size (0.87 eV without RPBE)", "signs": "agree"}, "in_rev-vdW-DF2": {"bonded": "C to 3 Ru (×2); C to 2 Ru; C to 1 Ru (×2)", "bonds_to_the_slab_Å": {"C1–Ru(s)": [2.05, 2.2, 2.25], "C2–Ru(s)": [2.11, 2.17, 2.4], "C9–Ru(s)": [2.08, 2.12], "C10–Ru(s)": [2.17], "C15–Ru(s)": [2.19]}, "own_bonds_Å": {"C1–C2": 1.44, "C2–C3": 1.53, "C3–C6": 1.55, "C6–C9": 1.54, "C9–C10": 1.48, "C10–C12": 1.53, "C1–C15": 1.44, "C12–C15": 1.52}, "bader_charge_e": -0.99, "bader_charges_e": {"C1": -0.38, "C2": -0.31, "C3": 0.06, "C6": 0.04, "C9": -0.29, "C10": -0.14, "C12": 0.05, "C15": -0.1}, "work_function_eV": {"clean": 5.3, "with_it": 4.41}, "d_band_centre_of_the_bonded_atoms_when_clean_eV": -1.46, "largest_move_of_a_slab_atom_Å": 0.15, "wavenumbers_cm-1": "128 146 183 215 242 255 282 362 378 413 430 471 531 583 642 672 747 761 786 825 858 882 912 947 978 993 1035 1081 1134 1148 1152 1169 1219 1239 1251 1285 1337 1397 1402 1433 2720 2816 2898 2910 2942 2948 2996 3007", "structure_Å": "C1 0.00 0.00 1.47; C2 -0.34 -1.39 1.61; C3 -1.02 -1.79 2.92; H4 -0.81 -2.84 3.19; H5 -0.66 -1.16 3.74; C6 -2.55 -1.61 2.68; H7 -2.95 -2.57 2.28; H8 -3.08 -1.45 3.64; C9 -2.87 -0.48 1.69; C10 -2.80 0.95 2.07; H11 -3.74 1.31 2.54; C12 -1.59 1.46 2.85; H13 -1.58 0.98 3.86; H14 -1.71 2.54 3.03; C15 -0.25 1.23 2.17; H16 0.61 1.68 2.69; Ru(s) 1.35 -0.66 0.08; Ru(s) -0.13 1.74 0.05; Ru(s) -1.54 -0.65 0.05; Ru(s) -0.12 -2.92 0.09; Ru(s) -4.16 -0.65 0.07; Ru(s) -2.85 1.75 0.04"}, "run_times": ["a search for a fragment's poses with the learned potential PET-MAD (80 atoms): 690 s on 16 vCPUs (Intel Xeon).", "relaxations with a learned potential, and not DFT (80 atoms): 14 s on one shared H100.", "rev-vdW-DF2 relaxation of a slab, 3 runs (64 to 80 atoms): 29 to 86 s each on 16 vCPUs (AMD EPYC).", "rev-vdW-DF2 single point on a slab, with a search for lower electronic states, 3 runs (64 to 80 atoms): 16 to 310 s each on 16 vCPUs (AMD EPYC).", "r²SCAN+rVV10 single point on a slab, with a search for lower electronic states, 2 runs (64 to 80 atoms): 130 to 175 s each on 16 vCPUs (AMD EPYC).", "optB88-vdW single point on a slab, with a search for lower electronic states, 2 runs (64 to 80 atoms): 32 to 49 s each on 16 vCPUs (AMD EPYC).", "RPBE single point on a slab, with a search for lower electronic states, 2 runs (64 to 80 atoms): 24 to 56 s each on 16 vCPUs (AMD EPYC).", "rev-vdW-DF2 force constants of an adsorbate by finite differences in the DFT code, 3 runs (80 atoms): 589 to 970 s each on 16 vCPUs (Intel Xeon)."]}